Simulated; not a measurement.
{"formula": "Ca2SiS4", "space_group": "Pnma", "property": "point defect", "of": {"defect": "N on S's site", "site": ["S", "4c", 0.0532, 0.25, 0.7223]}, "method": {"name": "HSE06 supercell at one k-point, with the atoms held where r²SCAN left them after a search in PBEsol, and corrected for its size", "program": "VASP 6.6.1, with our DFT code for the band gap and the permittivities, and pydefect 0.10.1 for the correction"}, "notes": ["Only the nearest neighbours are listed, so longer bonds may be left out.", "The remaining notes are on the crystal's structure and ground state.", "The gap in r²SCAN is typically 20 to 30% too narrow, by our tests."], "caution": "Some of these results are doubtful; see the notes after them.", "structure": {"cell": {"a": 13.585, "b": 8.19, "c": 6.218}, "sites": [["Ca", "4a", 0, 0, 0], ["Ca", "4c", 0.227, 0.25, 0.4828], ["Si", "4c", 0.4067, 0.25, 0.9055], ["S", "4c", 0.0532, 0.25, 0.7223], ["S", "4c", 0.4074, 0.25, 0.2455], ["S", "8d", 0.167, 0.5438, 0.2688]], "relaxed_in": "r²SCAN", "starting_structure": "a calculated one from the Materials Project"}, "values": {"host_band_gap_eV": 4.25, "stable_charges": [2, 1, 0, -1], "transition_levels": [{"charges": "+2/+1", "above_valence_band_eV": 0.35, "below_conduction_band_eV": 3.9}, {"charges": "+1/0", "above_valence_band_eV": 0.63, "below_conduction_band_eV": 3.62}, {"charges": "0/-1", "above_valence_band_eV": 1.09, "below_conduction_band_eV": 3.16}]}, "ground_state": {"method": "r²SCAN", "program": "our DFT code", "energy_above_hull_meV_per_atom": 0, "magnetic_order": "none"}, "notes_on_the_results": {"notes": ["Charges from +3 to −1 were calculated, in a supercell of 56 atoms whose images lie 10.3 Å apart. There, at one mean-value k-point, away from Γ, VASP relaxed 20 defect structures with PBEsol, and then, with r²SCAN, the best at each charge that the defect held. A relaxation stops, often at its first step in the second functional, once it is predicted to gain under 4 meV more in the first or 8 meV in the second, and that gain is counted. One that runs out of steps may have up to 50 meV left. The size correction (after Kumagai and Oba) uses a static permittivity of 7.5 to 8.0 by axis. Of three sites it is on the one that is lowest at a charge of −1, by 0.31 and 0.38 eV in PBEsol. Its other charges were started only there, and on another site its levels may differ.", "VASP then ran HSE06 on four of the defect's structures and on the perfect cell, with the atoms held. Those are the states that were stable in r²SCAN or might become so, and the hybrid hasn't tested any other charge. The valence-band top is the perfect cell's highest level, moved by r²SCAN's step from its k-point to the true top, and the gap of 4.3 eV is HSE06's by our DFT code.", "As the Fermi level rises through the gap, the defect's charge goes from +2 to +1, then 0, then −1. (+2/+1) lies 0.35 eV above the valence-band top and 3.90 eV below the conduction-band bottom. (+1/0) lies 0.63 eV above the valence-band top and 3.62 eV below the conduction-band bottom. (0/−1) lies 1.09 eV above the valence-band top and 3.16 eV below the conduction-band bottom.", "Counting from the valence-band top, the study from r²SCAN's energies, in the same gap, has (+2/+1) at 0.35 eV; (+1/0) at 0.41 eV; (0/−1) at 1.09 eV.", "At a charge of −1, it has 1 Si at 1.69 Å and 3 Ca at 2.31 to 2.38 Å, where S had 1 Si at 2.14 Å and 3 Ca at 2.78 Å, and one Ca atom has moved 0.7 Å towards the defect's site. At a charge of 0, with one unpaired electron and 77% of the atoms' spin on one N, it has 1 Si at 1.73 Å and 3 Ca at 2.54 Å, where S had 1 Si at 2.14 Å and 3 Ca at 2.78 Å, and lies 0.3 Å off the site. At a charge of +1, it has 1 Si at 1.71 Å, 1 S at 1.90 Å and 2 Ca at 2.33 to 2.79 Å, where S had 1 Si at 2.14 Å and 3 Ca at 2.78 Å (of which 1 Ca is now 4.02 Å away), and lies 1.2 Å off the site. At a charge of +2, with one unpaired electron and 89% of the atoms' spin on one N and one S, it has 1 S at 1.73 Å, 1 Si at 1.74 Å and 1 Ca at 2.38 Å, where S had 1 Si at 2.14 Å and 3 Ca at 2.78 Å (of which 2 Ca are now 3.60 to 4.38 Å away), and lies 1.6 Å off the site.", "In the study in r²SCAN, the last hole at a charge of +2 is bound hardly more deeply, if at all, than one that traps itself in the perfect crystal, which gains 0.21 eV with its self-interaction avoided. So it may belong or pass to the host, and that charge may not be stable. HSE06 often makes so wide a gap too narrow, by a few tenths of an eV or, in the widest, by over 2 eV, so levels may lie further from one edge or both than is given, and one just inside the true gap may be missed.", "The remaining notes are on the crystal's structure and ground state.", "Learned potentials relaxed some other structures of this formula and put them higher, and DFT didn't calculate them, so one may still be lower."], "on_the_method": {"known_error": "Only two deep acceptors' levels were checked, which were 0.06 and 0.13 eV deeper than measured."}}, "run_times": {"this_property": ["Our DFT code, r²SCAN single point (28 atoms, 18 k-points): 15 s on 4 vCPUs (Intel Xeon 6975P-C).", "Our DFT code, HSE06 single point with band energies (28 atoms, 8 k-points, bands at 1 k-point): 2.2 min on 16 vCPUs (AMD EPYC).", "Our DFT code, r²SCAN single point with band energies (28 atoms, 32 k-points, bands at 4 k-points): 11 s on 16 vCPUs (AMD EPYC).", "Our DFT code, r²SCAN DFPT Γ-point phonons, permittivity and Born charges with their ground state (28 atoms, 18 k-points, further k-points of its own for the field's response): 91 s on 16 vCPUs (AMD EPYC).", "pydefect, finite-size charge corrections, 24 runs: 2 to 3 s each on 4 vCPUs, summing to 56 s.", "Its runs, timed or not, include those on the perfect crystal, and the semilocal search for the defect's structures."]}}